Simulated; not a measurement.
{"formula": "Au7In2Ga2", "space_group": "C2/m", "property": "relaxed structure and formation energy", "method": {"name": "r²SCAN", "program": "dft", "known_error": "On alloys and other crystals with few anions or none in our tests, it missed measured formation enthalpies by 0.05 eV per atom and volumes by 1.5% on average. Its competing phases and elements may have used any of our builds. Put on one zero, their energies agreed within 0.13 meV per atom in nine of ten, but about one magnetic run in fifty ended in another state."}, "notes": ["A learned potential took the relaxation's first steps, and DFT finished it. No distortion of lower symmetry was looked for, except any that an order of spins or orbitals brings, so the crystal may be unstable against one.", "The values with spin–orbit coupling rest on a further run, with no atom moved. All the others leave it out.", "The hull is built from a list of measured and predicted phases of these elements, in the same method. Most of those were relaxed by a learned potential and then loosely by DFT, which in a few left the potential's cell as it was.", "In our tests the cohesive energies of 22 transition metals missed by 0.4 eV per atom on average, and a compound carries its elements' errors in proportion.", "The states at the Fermi level are averaged over about 0.1 eV.", "A label such as Au1 counts that element's sites, in the structure's order.", "The formation energy is relative to fcc Au, tetragonal In and α-Ga.", "Our list of phases has no other structure of this formula, so none was compared."], "structure": {"cell": {"a": 12.432, "b": 8.882, "c": 4.16, "beta": 107.05}, "sites": [["Au", "2a", 0, 0, 0], ["Au", "4i", 0.4145, 0, 0.6596], ["Au", "8j", 0.1697, 0.2198, 0.1697], ["In", "4h", 0, 0.2193, 0.5], ["Ga", "4i", 0.2836, 0, 0.0374]], "relaxed_in": "r²SCAN", "before_relaxation": {"source": "a calculated one from the Alexandria database", "space_group": "C2/m", "cell": {"a": 12.5, "b": 9.002, "c": 4.244, "beta": 107.6}, "sites": [["Au", "2a", 0, 0, 0], ["Au", "4i", 0.4157, 0, 0.6657], ["Au", "8j", 0.1705, 0.2197, 0.1729], ["In", "4h", 0, 0.2195, 0.5], ["Ga", "4i", 0.2857, 0, 0.0446]]}}, "values": {"formation_energy_eV_per_atom": -0.172, "energy_above_hull_meV_per_atom": 15, "cohesive_energy_eV_per_atom": 3.3, "band_gap_eV": 0.0, "states_at_fermi_level_per_eV_per_atom": 0.25, "unenhanced_sommerfeld_coefficient_mJ_per_K2_per_mol_of_atoms": 0.59, "density_g_per_cm3": 13.22, "volume_Å3_per_atom": 19.96, "magnetic_order": "none", "formation_energy_with_spin_orbit_eV_per_atom": -0.179, "band_gap_with_spin_orbit_eV": 0.0, "states_at_fermi_level_with_spin_orbit_per_eV_per_atom": 0.25, "dimensions_of_bonding": 3, "is_polar": false, "nearest_neighbours_Å": {"Au–Ga": 2.56, "Au–Au": 2.81, "Au–In": 2.84}, "neighbours": {"Au1": "4 Au at 2.81 Å and 4 In at 2.85 Å", "Au2": "2 Ga at 2.57 and 2.62 Å, 4 Au (1 at 2.82, 2 at 2.87 and 1 at 3.00 Å) and 2 In at 2.86 Å", "Au3": "2 Ga at 2.56 and 2.75 Å, 4 Au (2 at 2.81, 1 at 2.87 and 1 at 2.93 Å) and 2 In at 2.84 and 2.96 Å", "In": "8 Au at 2.84 to 2.96 Å", "Ga": "6 Au at 2.56 to 2.75 Å"}, "shortest_distances_of_other_pairs_Å": {"In–Ga": 3.76, "In–In": 3.9}, "lowest_mixture_of_other_formulas": [{"formula": "Au3Ga2", "space_group": "Pnma", "share_of_atoms": 0.455, "formation_energy_eV_per_atom": -0.187, "structure_is_from": "Alexandria"}, {"formula": "Au10In3", "space_group": "P6_3/m", "share_of_atoms": 0.338, "formation_energy_eV_per_atom": -0.131, "structure_is_from": "the Materials Project"}, {"formula": "AuIn", "space_group": "Cmcm", "share_of_atoms": 0.208, "formation_energy_eV_per_atom": -0.28, "structure_is_from": "our own calculations"}], "energy_above_that_mixture_meV_per_atom": 15}, "notes_on_the_results": {"notes": ["The relaxed crystal is itself among the listed phases, one from Alexandria.", "No lower state came from starting with parallel spins."]}, "run_times": {"relaxation_and_ground_state": ["The learned potential PET-MAD, first guess at the structure, which DFT may not use (11 atoms): 13 s on 4 vCPUs (Intel Xeon).", "r²SCAN single point, 2 runs (11 atoms): 18 s (45 k-points, spin-polarised) and 19 s (180 k-points, light settings) on 4 vCPUs (AMD EPYC).", "r²SCAN single point, 3 runs (11 atoms): from 10 s (180 k-points, spin-polarised, light settings) to 15 s (448 k-points) on 16 vCPUs (AMD EPYC), summing to 36 s.", "r²SCAN relaxation, 2 runs (11 atoms, 7 steps): 19 s (189 k-points) and 34 s (448 k-points) on 16 vCPUs (AMD EPYC).", "r²SCAN single point with band energies (11 atoms, 200 k-points, bands at 304 k-points): 26 s on 16 vCPUs (AMD EPYC).", "r²SCAN single point with density of states (11 atoms, 105 k-points, 840-point k-mesh for the density of states): 17 s on 16 vCPUs (AMD EPYC).", "r²SCAN+SOC single point with density of states (11 atoms, 105 k-points, 840-point k-mesh for the density of states): 64 s on 16 vCPUs (AMD EPYC).", "Together these used 56 vCPU-minutes."]}}